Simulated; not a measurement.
{"formula": "Cs3SbTe4", "space_group": "I-43m", "property": "effective masses", "method": {"name": "r²SCAN+rVV10 without spin–orbit coupling or phonons, as the bare bands' conductivity masses, averaged over each edge's carriers at 300 K", "program": "The DFT code and BoltzTraP2 26.3.1", "known_error": "In our tests against HSE06 with spin–orbit coupling, r²SCAN's mean masses were 8% off for the electrons of 12 semiconductors and 13% off for the holes of nine, which were mostly too light."}, "notes": ["The distance to the next band is the least at one k-point, among the states within 0.1 eV of the edge.", "Spin–orbit coupling on its heavy atoms can change the masses markedly.", "Spin–orbit coupling splits a degenerate valence top, and in our tests on nine cubic crystals made the holes' density-of-states mass 1.8 times lighter.", "The remaining notes are on the crystal's structure and ground state.", "Without spin–orbit coupling, a narrow gap in r²SCAN+rVV10 of a compound of Sb, Te, Hg or Tl can be too wide as well as too narrow.", "With spin–orbit coupling a gap in r²SCAN+rVV10 is usually too narrow, so it needn't be nearer the real one than the gap without."], "caution": "Some of these results are doubtful; see the notes after them.", "values": {"electron_mass_mₑ": 0.56, "electron_density_of_states_mass_mₑ": 0.54, "effective_density_of_conduction_states_at_300_K_per_cm3": 9.9e+18, "conduction_bottom_at": "H", "distance_to_the_next_conduction_band_eV": 2.12, "hole_mass_mₑ": 1.9, "hole_density_of_states_mass_mₑ": 3.8, "effective_density_of_valence_states_at_300_K_per_cm3": 1.9e+20, "valence_top_at": "H", "distance_to_the_next_valence_band_eV": 0.0}, "structure": {"cell": {"a": 9.061}, "sites": [["Cs", "6b", 0, 0.5, 0.5], ["Sb", "2a", 0, 0, 0], ["Te", "8c", 0.1752, 0.1752, 0.1752]], "relaxed_in": "r²SCAN+rVV10", "starting_structure": "a calculated one from the Alexandria database"}, "ground_state": {"method": "r²SCAN+rVV10", "program": "dft", "energy_above_hull_meV_per_atom": 37, "magnetic_order": "none"}, "notes_on_the_results": {"notes": ["Three bands meet at the valence top, to within 5 meV.", "With spin–orbit coupling the valence top is at Γ, so the holes' masses may differ from these."]}, "run_times": {"this_property": ["r²SCAN+rVV10 single point with band energies, 2 runs (8 atoms, 3×3×3 k-mesh): 12 s (bands at 16 k-points) and 20 s (bands at 47 k-points) on 4 vCPUs.", "r²SCAN+rVV10 single point with band energies, 3 runs (8 atoms, 3×3×3 k-mesh): from 13 s (bands at 84 k-points) to 24 s (bands at 320 k-points) on 16 vCPUs, summing to 61 s.", "BoltzTraP2, band interpolation and Boltzmann transport (8 atoms, 7 bands, 119 irreducible k-points): 5 s on 4 vCPUs (AMD EPYC).", "Together these used 19 vCPU-minutes."]}}